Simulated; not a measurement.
{"formula": "La2GdSbO7", "space_group": "Imma", "property": "Mössbauer parameters", "of": {"nucleus": "121Sb"}, "method": {"name": "r²SCAN", "program": "dft", "known_error": "In our tests its isomer shifts missed 16 measured ones by 0.5 mm/s on average, and its quadrupole couplings missed 83 measured ones of various elements, three of them Sb's, by 10% in the median."}, "notes": ["The parameters are for atoms at rest. Velocities are for the γ ray of 37.13 keV. The coupling is eQVzz, for the ground level's tabulated quadrupole moment Q of −543 mb (Stone, IAEA, INDC(NDS)-0833, 2021).", "The hyperfine field rests on the calculated magnetic order, leaves out its orbital and dipolar parts, and isn't given as a value. At Sb in Pd₂MnSb it was 15% too large (Phys. Rev. C 13, OSTI 7362589).", "The isomer shift is against InSb, from the density at the nucleus by a straight line that is fitted to the measured shifts of 16 sites. In our tests that line put InSb itself at +0.47 mm/s, and not at zero. How well it ranks similar crystals hasn't been tested.", "Spin–orbit coupling is left out, which can move the gradients at and beside Gd and Sb. In our tests it moved some heavy elements' by next to nothing, and Bi's in Bi₂Se₃ by over half.", "The gradients are those of the magnetic state, whose order, uneven filling of the orbitals or slight distortion can give a site a gradient or an asymmetry that the structure's symmetry forbids.", "The remaining notes are on the crystal's structure and ground state.", "The gap in r²SCAN is typically 20 to 30% too narrow, by our tests.", "r²SCAN can choose the wrong magnetic order, or give one to a crystal that really has none."], "values": {"sites": {"Sb": {"isomer_shift_mm_per_s": 7.95, "quadrupole_coupling_mm_per_s": -4.57, "Vzz_1e21_V_per_m2": 10.4, "asymmetry": 0.36, "Vzz_axis": "along b", "contact_hyperfine_field_T": null}}}, "structure": {"cell": {"a": 7.663, "b": 7.784, "c": 10.943}, "sites": [["La", "4a", 0, 0, 0], ["La", "4c", 0.25, 0.25, 0.25], ["Gd", "4d", 0.25, 0.25, 0.75], ["Sb", "4b", 0, 0, 0.5], ["O", "4e", 0, 0.25, 0.13], ["O", "4e", 0, 0.25, 0.4477], ["O", "4e", 0, 0.25, 0.861], ["O", "16j", 0.1897, 0.0216, 0.6228]], "relaxed_in": "r²SCAN", "starting_structure": "a guess, made by putting other elements into another crystal's structure, and relaxing or resizing it with learned potentials"}, "ground_state": {"method": "r²SCAN", "program": "dft", "energy_above_hull_meV_per_atom": 4, "magnetic_order": "antiferromagnetic"}, "notes_on_the_results": {"notes": ["At Sb the calculation gives a contact hyperfine field of zero.", "By Löwdin's projections, Sb's valence shell holds 1.00 s and 1.78 p electrons, of which the p orbital along the axis of Vzz holds 0.59 electrons, and the two across it 0.59 each on average. These counts move charge from anions to cations, so they compare only between sites with like neighbours, and to about 0.03 electron. In our tests an imbalance of under 0.2 electron followed the gradient poorly. In a few test crystals an s electron was worth about −19 mm/s of shift, and a p electron +1."]}, "run_times": {"this_property": ["r²SCAN single point with electric field gradients (22 atoms, 5×5×5 k-mesh, spin-polarised): 88 s on 16 vCPUs (Intel Xeon).", "r²SCAN single point (22 atoms, 5×5×5 k-mesh, spin-polarised): 70 s on 16 vCPUs (Intel Xeon).", "Together these used 42 vCPU-minutes."]}}